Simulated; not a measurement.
{"formula": "Sc3FeGe3", "space_group": "C2/m", "property": "electric field gradients and quadrupole couplings", "method": {"name": "r²SCAN", "program": "dft", "known_error": "In our tests on 74 crystals, none a known magnet or with a U, 83 quadrupole couplings lay typically 10% from the measured ones, but small ones can be far off, and in four salts with nearly degenerate d orbitals Fe's Mössbauer splittings were mostly 1.6 to 3 times too large."}, "notes": ["The gradients are for atoms at rest. Vzz is the tensor's principal value of largest size. A coupling is the size of eQVzz/h, for the isotope's tabulated quadrupole moment Q (Stone, IAEA, INDC(NDS)-0833, 2021). A site's number counts its element's sites in the structure's order.", "The gradients are those of the magnetic state, whose order, uneven filling of the orbitals or slight distortion can give a site a gradient or an asymmetry that the structure's symmetry forbids. Where it makes a site's atoms differ, the largest is given. An NQR line leaves out the hyperfine field of that order, which would split it.", "The remaining notes are on the crystal's structure and ground state.", "r²SCAN puts the magnetic metals Cr, Fe and Co too low in energy beside many of their compounds, so one that has been made can seem unstable, most of all where that element is among its competing phases.", "r²SCAN can give a metal moments that are too large, or that the real one lacks, and can choose the wrong order."], "caution": "Some of these results are doubtful; see the notes after them.", "values": {"sites": {"Sc1": {"Vzz_1e21_V_per_m2": -1.0, "asymmetry": 0.7, "Vzz_axis": "at 61° to its shortest bond (to Ge)", "isotope": "45Sc", "quadrupole_coupling_size_MHz": 5.34, "highest_NQR_line_MHz": 1.09}, "Sc2": {"Vzz_1e21_V_per_m2": -0.84, "asymmetry": 0.82, "Vzz_axis": "at 90° to its shortest bond (to Ge)", "isotope": "45Sc", "quadrupole_coupling_size_MHz": 4.45, "highest_NQR_line_MHz": 0.884}, "Sc3": {"Vzz_1e21_V_per_m2": -1.14, "asymmetry": 0.18, "Vzz_axis": "towards a neighbouring Ge", "isotope": "45Sc", "quadrupole_coupling_size_MHz": 6.04, "highest_NQR_line_MHz": 1.29}, "Fe": {"Vzz_1e21_V_per_m2": -2.43, "asymmetry": 0.77}, "Ge1": {"Vzz_1e21_V_per_m2": 8.9, "asymmetry": 0.64, "isotope": "73Ge", "quadrupole_coupling_size_MHz": 42.2, "highest_NQR_line_MHz": 6.79}, "Ge2": {"Vzz_1e21_V_per_m2": -8.53, "asymmetry": 0.32, "isotope": "73Ge", "quadrupole_coupling_size_MHz": 40.4, "highest_NQR_line_MHz": 6.68}, "Ge3": {"Vzz_1e21_V_per_m2": 9.5, "asymmetry": 0.04, "isotope": "73Ge", "quadrupole_coupling_size_MHz": 45.0, "highest_NQR_line_MHz": 7.5}}}, "structure": {"cell": {"a": 10.117, "b": 4.032, "c": 13.139, "beta": 110.29}, "sites": [["Sc", "4i", 0.0267, 0, 0.3793], ["Sc", "4i", 0.0974, 0, 0.9207], ["Sc", "4i", 0.2425, 0, 0.2263], ["Fe", "4i", 0.2602, 0, 0.5926], ["Ge", "4i", 0.3641, 0, 0.4509], ["Ge", "4i", 0.3717, 0, 0.9254], ["Ge", "4i", 0.4631, 0, 0.7627]], "relaxed_in": "r²SCAN", "starting_structure": "a calculated one from the Alexandria database"}, "ground_state": {"method": "r²SCAN", "program": "dft", "energy_above_hull_meV_per_atom": 27, "magnetic_order": "antiferromagnetic"}, "notes_on_the_results": {"notes": ["At Fe, Ge1, Ge2 and Ge3, a coarser mesh of k-points may change the gradient by up to a quarter, or by 0.04 × 10²¹ V/m² where it is small.", "Where the asymmetry is near 1, Vzz's sign and axis say little.", "The remaining notes are on the crystal's structure and ground state.", "In its magnetic order, a distortion shifts atoms by up to 0.03 Å, which is averaged out in the structure that is given."]}, "run_times": {"this_property": ["r²SCAN single point with electric field gradients, 2 runs (28 atoms, spin-polarised): 3.2 min (120 k-points) and 8.4 min (240 k-points) on 16 vCPUs (AMD EPYC)."]}}